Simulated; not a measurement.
{"formula": "Ca3AgSn", "space_group": "Cmcm", "property": "electric field gradients and quadrupole couplings", "method": {"name": "r²SCAN", "program": "dft", "known_error": "In our tests on 74 crystals, 83 quadrupole couplings of various elements lay typically 10% from the measured ones, and within 25% four times in five, though small ones can be far off."}, "notes": ["The gradients are for atoms at rest. Vzz is the tensor's principal value of largest size. A coupling is the size of eQVzz/h, for the isotope's tabulated quadrupole moment Q (Stone, IAEA, INDC(NDS)-0833, 2021). A site's number counts its element's sites in the structure's order.", "Spin–orbit coupling is left out, which can move the gradients at and beside Sn. In our tests it moved some heavy elements' by next to nothing, and Bi's in Bi₂Se₃ by over half."], "caution": "Some of these results are doubtful; see the notes after them.", "values": {"sites": {"Ca1": {"Vzz_1e21_V_per_m2": 0.64, "asymmetry": 0.85, "Vzz_axis": "along b", "isotope": "43Ca", "quadrupole_coupling_size_MHz": 0.629, "highest_NQR_line_MHz": 0.124}, "Ca2": {"Vzz_1e21_V_per_m2": 0.28, "asymmetry": 0.21, "Vzz_axis": "along b (towards a neighbouring Ca)", "isotope": "43Ca", "quadrupole_coupling_size_MHz": 0.272, "highest_NQR_line_MHz": 0.058}, "Ca3": {"Vzz_1e21_V_per_m2": 0.32, "asymmetry": 0.01, "Vzz_axis": "along c", "isotope": "43Ca", "quadrupole_coupling_size_MHz": 0.319, "highest_NQR_line_MHz": 0.068}, "Ag": {"Vzz_1e21_V_per_m2": -1.57, "asymmetry": 0.05}, "Sn": {"Vzz_1e21_V_per_m2": 4.77, "asymmetry": 0.19}}}, "structure": {"cell": {"a": 5.389, "b": 20.609, "c": 5.395}, "sites": [["Ca", "4c", 0, 0.0751, 0.25], ["Ca", "4c", 0, 0.2499, 0.25], ["Ca", "4c", 0, 0.425, 0.25], ["Ag", "4c", 0, 0.6568, 0.25], ["Sn", "4c", 0, 0.8393, 0.25]], "relaxed_in": "r²SCAN", "starting_structure": "a calculated one from the Alexandria database"}, "ground_state": {"method": "r²SCAN", "program": "dft", "energy_above_hull_meV_per_atom": 113, "magnetic_order": "none"}, "notes_on_the_results": {"notes": ["At Ag and Sn, a coarser mesh of k-points may change the gradient by up to a quarter, or by 0.04 × 10²¹ V/m² where it is small.", "Where the asymmetry is near 1, Vzz's sign and axis say little."]}, "run_times": {"this_property": ["r²SCAN single point with electric field gradients, 2 runs (10 atoms): 13 s (672 k-points) and 23 s (1,350 k-points) on 16 vCPUs (AMD EPYC)."]}}